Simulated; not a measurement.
{"series": "Co adatoms on metals' close-packed faces", "what_changes": "the substrate's metal", "about": "These values are gathered from the members' own records, and the series may have further members that aren't given here. A pair of members is compared in the methods that have both. The methods disagree on it if two put it in opposite orders, each by more than any stated margin, and it's otherwise too close to tell if one is within that margin. Signs are counted likewise. A percentage is null where the mean size is within the margin. Agreement between methods doesn't show that they're right.", "quantities": [{"quantity": "barrier for hopping, in the easiest direction, in eV", "methods_and_checks": ["Plane-wave PAW in the DFT code. Sites and paths were searched on a learned potential that was corrected to each member's first method, and were converged in every semilocal one, while any hybrid's values are single points. A barrier for hopping is the highest saddle on the lowest route that was found from the adatom's lowest site to a copy of it, less that site's energy. On flat faces, mostly of metals, r²SCAN+rVV10's barriers have a median error of 26% against 87 measurements, which misses our mark of 20%."], "members": [{"member": "Mg(0001)", "note": "Its own record lists a doubt, and the adatom is only metastable on the surface.", "r²SCAN+rVV10": 0.053, "PBEsol": 0.091, "RPBE": 0.041}, {"member": "Al(111)", "note": "Its own record lists a doubt, and the adatom is only metastable on the surface. A rearranged structure has an adsorption energy of -4.75 eV in r²SCAN+rVV10.", "r²SCAN+rVV10": 0.118, "PBEsol": 0.208, "RPBE": 0.163}, {"member": "Ti(0001)", "note": "Its own record lists a doubt, and the adatom is only metastable on the surface.", "PBEsol": 0.277, "r²SCAN+rVV10": 0.126, "RPBE": 0.222}, {"member": "Co(0001)", "RPBE": 0.129, "r²SCAN+rVV10": 0.067}, {"member": "fcc Co(111)", "RPBE": 0.128, "r²SCAN+rVV10": 0.046}, {"member": "Ni(111)", "RPBE": 0.098, "r²SCAN+rVV10": 0.07}, {"member": "Cu(111)", "r²SCAN+rVV10": 0.037, "PBEsol": 0.05, "RPBE": 0.042}, {"member": "Zn(0001)", "note": "Its own record lists a doubt, and the adatom is only metastable on the surface.", "r²SCAN+rVV10": 0.057, "PBEsol": 0.222, "RPBE": 0.27}, {"member": "Zr(0001)", "note": "Its own record lists a doubt, and the adatom is only metastable on the surface. A rearranged structure has an adsorption energy of -6.38 eV in PBEsol.", "PBEsol": 0.386, "r²SCAN+rVV10": 0.156, "RPBE": 0.312}, {"member": "Ru(0001)", "r²SCAN+rVV10": 0.19, "PBEsol": 0.319, "RPBE": 0.25}, {"member": "Rh(111)", "note": "Its own record lists a doubt.", "PBEsol": 0.208, "r²SCAN+rVV10": 0.128, "RPBE": 0.159}, {"member": "Pd(111)", "note": "Its own record lists a doubt.", "PBEsol": 0.168, "r²SCAN+rVV10": 0.122, "RPBE": 0.119}, {"member": "Ag(111)", "r²SCAN+rVV10": 0.056, "PBEsol": 0.071, "RPBE": 0.047}, {"member": "Re(0001)", "r²SCAN+rVV10": 0.205, "PBEsol": 0.346, "RPBE": 0.259}, {"member": "Os(0001)", "r²SCAN+rVV10": 0.259, "PBEsol": 0.392, "RPBE": 0.301}, {"member": "Ir(111)", "r²SCAN+rVV10": 0.214, "PBEsol": 0.291, "RPBE": 0.217}, {"member": "Pt(111)", "note": "Its own record lists a doubt.", "r²SCAN+rVV10": 0.159, "PBEsol": 0.232, "RPBE": 0.186}, {"member": "Au(111)", "r²SCAN+rVV10": 0.101, "PBEsol": 0.115, "RPBE": 0.081}], "agreement": {"margin": 0.02, "RPBE against r²SCAN+rVV10": {"on_each_member's_sign": {"agree": 18, "disagree": 0}, "on_each_pair's_order": {"agree": 103, "disagree": 15, "too_close_to_tell": 35}, "mean_difference": 0.0478, "mean_absolute_difference_as_percent_of_the_mean_size": 43.8, "mean_absolute_difference_in_changes_between_members_as_percent_of_their_mean_size": 84.9}, "PBEsol against r²SCAN+rVV10": {"on_each_member's_sign": {"agree": 15, "disagree": 0}, "on_each_pair's_order": {"agree": 77, "disagree": 7, "too_close_to_tell": 21}, "mean_difference": 0.093, "mean_absolute_difference_as_percent_of_the_mean_size": 70.4, "mean_absolute_difference_in_changes_between_members_as_percent_of_their_mean_size": 96.3}}}, {"quantity": "barrier for exchange with a surface atom, in eV", "methods_and_checks": ["Plane-wave PAW in the DFT code. Sites and paths were searched on a learned potential that was corrected to each member's first method, and were converged in every semilocal one, while any hybrid's values are single points. In an exchange the adatom takes a surface atom's place, and that atom becomes the adatom. On flat faces, mostly of metals, r²SCAN+rVV10's barriers have a median error of 26% against 87 measurements, which misses our mark of 20%."], "members": [{"member": "Mg(0001)", "note": "Its own record lists a doubt, and the adatom is only metastable on the surface.", "r²SCAN+rVV10": 0.664, "PBEsol": 0.191, "RPBE": 0.406}, {"member": "Al(111)", "note": "Its own record lists a doubt, and the adatom is only metastable on the surface. A rearranged structure has an adsorption energy of -4.75 eV in r²SCAN+rVV10.", "RPBE": 0.131}, {"member": "Ti(0001)", "note": "Its own record lists a doubt, and the adatom is only metastable on the surface.", "PBEsol": 0.989, "RPBE": 1.333}, {"member": "Zn(0001)", "note": "Its own record lists a doubt, and the adatom is only metastable on the surface.", "r²SCAN+rVV10": 0.457, "PBEsol": 0.624, "RPBE": 0.489}], "agreement": {"margin": 0.02, "all methods": {"on_each_member's_sign": {"agree": 3, "disagree": 0}, "on_each_pair's_order": {"agree": 2, "disagree": 1}}, "PBEsol against RPBE": {"on_each_member's_sign": {"agree": 3, "disagree": 0}, "on_each_pair's_order": {"agree": 3, "disagree": 0}, "mean_difference": -0.141, "mean_absolute_difference_as_percent_of_the_mean_size": 31.1, "mean_absolute_difference_in_changes_between_members_as_percent_of_their_mean_size": 51.7}, "r²SCAN+rVV10 against RPBE": {"on_each_member's_sign": {"agree": 2, "disagree": 0}, "on_each_pair's_order": {"agree": 0, "disagree": 1}, "mean_difference": 0.113, "mean_absolute_difference_as_percent_of_the_mean_size": 32.4, "mean_absolute_difference_in_changes_between_members_as_percent_of_their_mean_size": 349.4}}}, {"quantity": "adsorption energy, in eV", "methods_and_checks": ["Plane-wave PAW in the DFT code. Sites and paths were searched on a learned potential that was corrected to each member's first method, and were converged in every semilocal one, while any hybrid's values are single points. An adsorption energy is from the clean slab and the free atom, and is negative where the atom binds. Against 26 measured adsorption energies of metal atoms, nearly all on metals, r²SCAN+rVV10's median error is 26% (0.53 eV; always guessing the measured median gives 15%), and it binds too strongly in 21. That misses our mark of 10%."], "members": [{"member": "Mg(0001)", "note": "Its own record lists a doubt, and the adatom is only metastable on the surface.", "r²SCAN+rVV10": -2.533, "PBEsol": -2.951, "RPBE": -2.143}, {"member": "Al(111)", "note": "Its own record lists a doubt, and the adatom is only metastable on the surface. A rearranged structure has an adsorption energy of -4.75 eV in r²SCAN+rVV10.", "r²SCAN+rVV10": -3.165, "PBEsol": -4.297, "RPBE": -3.125}, {"member": "Ti(0001)", "note": "Its own record lists a doubt, and the adatom is only metastable on the surface.", "PBEsol": -5.772, "r²SCAN+rVV10": -4.153, "RPBE": -4.328}, {"member": "Co(0001)", "RPBE": -3.358, "r²SCAN+rVV10": -3.978}, {"member": "fcc Co(111)", "RPBE": -3.457, "r²SCAN+rVV10": -4.119}, {"member": "Ni(111)", "RPBE": -3.103, "r²SCAN+rVV10": -3.667}, {"member": "Cu(111)", "r²SCAN+rVV10": -3.142, "PBEsol": -3.315, "RPBE": -2.401}, {"member": "Zn(0001)", "note": "Its own record lists a doubt, and the adatom is only metastable on the surface.", "r²SCAN+rVV10": -2.209, "PBEsol": -3.051, "RPBE": -2.038}, {"member": "Zr(0001)", "note": "Its own record lists a doubt, and the adatom is only metastable on the surface. A rearranged structure has an adsorption energy of -6.38 eV in PBEsol.", "PBEsol": -5.549, "r²SCAN+rVV10": -4.199, "RPBE": -4.242}, {"member": "Ru(0001)", "r²SCAN+rVV10": -4.026, "PBEsol": -4.791, "RPBE": -3.54}, {"member": "Rh(111)", "note": "Its own record lists a doubt.", "PBEsol": -4.402, "r²SCAN+rVV10": -3.816, "RPBE": -3.19}, {"member": "Pd(111)", "note": "Its own record lists a doubt.", "PBEsol": -4.21, "r²SCAN+rVV10": -3.776, "RPBE": -3.05}, {"member": "Ag(111)", "r²SCAN+rVV10": -2.605, "PBEsol": -2.785, "RPBE": -1.874}, {"member": "Re(0001)", "r²SCAN+rVV10": -4.152, "PBEsol": -4.901, "RPBE": -3.67}, {"member": "Os(0001)", "r²SCAN+rVV10": -4.336, "PBEsol": -5.104, "RPBE": -3.844}, {"member": "Ir(111)", "r²SCAN+rVV10": -4.08, "PBEsol": -4.646, "RPBE": -3.428}, {"member": "Pt(111)", "note": "Its own record lists a doubt.", "r²SCAN+rVV10": -4.154, "PBEsol": -4.478, "RPBE": -3.414}, {"member": "Au(111)", "r²SCAN+rVV10": -3.104, "PBEsol": -3.312, "RPBE": -2.337}], "agreement": {"margin": 0.02, "all methods": {"on_each_member's_sign": {"agree": 18, "disagree": 0}, "on_each_pair's_order": {"agree": 135, "disagree": 14, "too_close_to_tell": 4}}, "RPBE against r²SCAN+rVV10": {"on_each_member's_sign": {"agree": 18, "disagree": 0}, "on_each_pair's_order": {"agree": 137, "disagree": 12, "too_close_to_tell": 4}, "mean_difference": 0.482, "mean_absolute_difference_as_percent_of_the_mean_size": 14.0, "mean_absolute_difference_in_changes_between_members_as_percent_of_their_mean_size": 43.6}, "PBEsol against r²SCAN+rVV10": {"on_each_member's_sign": {"agree": 15, "disagree": 0}, "on_each_pair's_order": {"agree": 91, "disagree": 10, "too_close_to_tell": 4}, "mean_difference": -0.674, "mean_absolute_difference_as_percent_of_the_mean_size": 18.9, "mean_absolute_difference_in_changes_between_members_as_percent_of_their_mean_size": 61.4}}}]}